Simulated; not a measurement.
{"formula": "RbK2YbV2O8", "space_group": "P-3m1", "property": "band gap", "method": {"name": "HSE06, without phonons or spin–orbit coupling", "program": "dft", "known_error": "We have no test on such magnets, and in our tests on 44 magnetic insulators of 3d metals HSE06 missed the measured gap by 0.7 eV on average."}, "notes": ["The least direct gap is taken within one spin.", "HSE06's band edges were sought on its k-mesh, at points where the ground state's bands lie at or near their edges, and where its own levels pointed to a narrower gap. So a place that symmetry doesn't fix is usually taken from those bands, and is only rough.", "Spin–orbit coupling, which is left out, splits a partly filled f shell, and may change this gap markedly.", "Coordinates of k are in the reciprocal axes of the conventional cell.", "The remaining notes are on the crystal's structure and ground state.", "r²SCAN binds trivalent Yb too weakly, by about 0.6 eV for each Yb atom beyond its usual error, and divalent YbCl₂ by 0.4, in our tests against measurement. It also puts Yb's filled 4f levels too high, which narrows the gap of a compound of divalent Yb or closes it.", "r²SCAN can choose the wrong magnetic order, or give one to a crystal that really has none."], "caution": "The crystal's structure or ground state is in some doubt; see the notes after the results.", "values": {"band_gap_eV": 4.82, "gap_type": "indirect, but nearly direct", "valence_top_at": "M", "conduction_bottom_at": "near k = (0.17, 0.17, 0)", "least_direct_gap_eV": 4.83, "least_direct_gap_at": "M", "band_gap_with_spin_orbit_eV": null}, "structure": {"cell": {"a": 5.903, "c": 7.589}, "sites": [["Rb", "1a", 0, 0, 0], ["K", "2d", "1/3", "2/3", 0.3115], ["Yb", "1b", 0, 0, 0.5], ["V", "2d", "1/3", "2/3", 0.7517], ["O", "2d", "1/3", "2/3", 0.9689], ["O", "6i", 0.1746, 0.8254, 0.6713]], "relaxed_in": "r²SCAN", "starting_structure": "a calculated one from the Alexandria database"}, "ground_state": {"method": "r²SCAN", "program": "dft", "energy_above_hull_meV_per_atom": 0, "band_gap_eV": 1.0, "band_gap_with_spin_orbit_eV": 0.73, "magnetic_order": "ferromagnetic", "kind_of_order_is_decided_in_this_method": false}, "notes_on_the_results": {"notes": ["Both edges belong to the minority spin.", "HSE06 with spin–orbit coupling isn't set up here for magnets. The change that the coupling makes in r²SCAN would leave a gap of 4.55 eV, but what it does to this partly filled shell there needn't hold in HSE06.", "The remaining notes are on the crystal's structure and ground state.", "The magnetic order is undecided, since the lowest states are too close to rank with confidence."]}, "run_times": {"this_property": ["HSE06 single point with band energies (14 atoms, 36 k-points, bands at 3 k-points, spin-polarised): 2.2 min on 16 vCPUs (Intel Xeon)."]}}